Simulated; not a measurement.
{"formula": "Mn2CuAu9", "space_group": "P4/mmm", "property": "Bader charges", "method": {"name": "r²SCAN, with Bader's analysis of the density", "program": "our DFT code", "known_error": "In our tests on over 100 crystals, our DFT code's and VASP's mean charges of an element differed by 0.01 e in the median, and by about 0.3 e at most, in perchlorates, where our DFT code's match a calculation with all the electrons."}, "notes": ["Sites are numbered by element in the order of the structure's list, and are given only where an element's atoms differ by 0.05 e or more.", "A Bader charge is not an oxidation state: in a salt it's usually smaller, and in an alloy it also counts how the atoms share the space.", "Our own script averages the atoms' charges, and gives any maximum of the density on a bond between two like atoms of a non-metal or metalloid to those atoms.", "Electrons between the atoms, as in an electride, count as an atom's unless the density has a maximum there.", "The values leave out spin–orbit coupling.", "The remaining notes are on the crystal's structure and ground state.", "r²SCAN can give a metal moments that are too large, or that the real one lacks, and can choose the wrong order."], "caution": "The crystal's structure or ground state is in some doubt; see the notes after the results.", "structure": {"cell": {"a": 4.071, "c": 12.123}, "sites": [["Mn", "2g", 0, 0, 0.3297], ["Cu", "1a", 0, 0, 0], ["Au", "1c", 0.5, 0.5, 0], ["Au", "2e", 0, 0.5, 0.5], ["Au", "2h", 0.5, 0.5, 0.3311], ["Au", "4i", 0, 0.5, 0.1628]], "relaxed_in": "r²SCAN", "starting_structure": "a calculated one from the Alexandria database"}, "values": {"mean_charges_e": {"Mn": 1.09, "Cu": 0.4, "Au": -0.29}, "charges_of_unlike_sites_e": {"Au1": -0.15, "Au2": -0.35, "Au3": -0.36, "Au4": -0.25}, "mean_basin_volumes_Å3": {"Mn": 11.1, "Cu": 11.7, "Au": 18.6}}, "ground_state": {"method": "r²SCAN", "program": "our DFT code", "energy_above_hull_meV_per_atom": 39, "magnetic_order": "antiferromagnetic"}, "notes_on_the_results": {"notes": ["The remaining notes are on the crystal's structure and ground state.", "In its magnetic order, a distortion strains the crystal by up to 0.2%, which is averaged out in the structure that is given."]}, "run_times": {"this_property": ["Our DFT code, r²SCAN single point with Bader charges (24 atoms, 216 k-points, spin-polarised): 83 s on 16 vCPUs (AMD EPYC)."]}}